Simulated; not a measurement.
{"material": "amorphous Ge₃₂Sn₁₁Se₂₉Te₂₈", "nominal_atomic_percent": {"Ge": 32.0, "Se": 29.0, "Sn": 11.0, "Te": 28.0}, "how_its_cells_were_made": "A learned potential (a NEP) cooled 6 melts of about 100 atoms (starting temperature 1200 K) at 0.7 to 2.1 K/ps, under 0.3 GPa, and another, PET-MAD, annealed them. VASP, in r²SCAN+rVV10 without spin, then relaxed each glass's atoms and volume at 0 K. The melts were cooled under a load, which was chosen to bring six trial glasses near their measured densities. So fast a quench leaves more disorder than a real glass has, and the composition may really crystallise or unmix.", "cell": "Number 3 of 6. One cell's values scatter about the glass's.", "atoms_in_the_cell": {"Ge": 32, "Se": 29, "Sn": 11, "Te": 28}, "structure": {"method": "A learned potential's quench, last relaxed in r²SCAN+rVV10 by our DFT code.", "cubic_cell_side_angstrom": 14.398, "positions_angstrom": {"Ge": [[5.45, 1.05, 12.67], [0.1, 13.48, 8.46], [3.37, 10.68, 8.96], [10.4, 9.77, 9.87], [7.44, 3.24, 0.7], [1.48, 11.92, 10.03], [6.48, 3.17, 7.31], [5.15, 14.3, 8.96], [3.97, 3.25, 10.28], [0.75, 0.48, 13.01], [12.16, 14.27, 2.37], [12.41, 10.12, 8.25], [10.84, 4.93, 7.48], [0.37, 11.17, 13.63], [7.38, 13.79, 1.01], [3.67, 13.41, 1.91], [9.79, 11.53, 2.47], [13.3, 5.36, 7.77], [12.24, 11.88, 5.13], [12.91, 5.18, 4.25], [6.85, 8.48, 10.72], [13.81, 0.98, 6.71], [5.95, 4.08, 3.9], [9.17, 4.83, 4.32], [7.26, 0.53, 3.29], [11.06, 4.06, 1.11], [1.54, 5.62, 2.03], [3.2, 5.57, 6.37], [0.4, 14.3, 2.78], [11.69, 2.73, 12.55], [4.75, 8.84, 5.41], [0.6, 8.21, 0.56]], "Se": [[11.31, 3.69, 5.33], [13.28, 13.33, 13.92], [9.65, 3.38, 8.81], [7.73, 1.06, 13.67], [5.36, 6.59, 5.65], [4.51, 12.37, 7.66], [8.78, 12.76, 4.2], [5.33, 6.35, 12.54], [12.17, 12.67, 8.61], [14.29, 11.12, 5.98], [13.02, 3.81, 10.9], [0.44, 5.91, 14.31], [10.64, 0.84, 11.43], [10.13, 11.35, 11.79], [6.9, 0.74, 7.63], [12.27, 11.64, 2.71], [13.52, 6.8, 5.85], [3.22, 1.3, 9.07], [6.65, 10.1, 5.87], [6.19, 2.83, 11.02], [9.42, 12.7, 0.43], [14.18, 0.49, 10.49], [5.65, 2.25, 2.17], [4.44, 9.47, 10.72], [3.87, 5.4, 1.79], [4.22, 9.52, 3.19], [0.22, 3.36, 7.46], [7.86, 2.89, 5.32], [13.04, 9.33, 14.36]], "Sn": [[5.3, 7.88, 0.42], [2.36, 11.88, 5.18], [2.85, 7.06, 11.55], [8.76, 12.99, 9.92], [12.03, 1.82, 9.2], [6.49, 11.05, 3.43], [9.36, 8.09, 14.24], [4.71, 4.08, 13.83], [12.35, 12.93, 11.4], [12.6, 6.43, 11.84], [7.5, 5.3, 9.04]], "Te": [[4.99, 13.64, 4.18], [0.52, 3.67, 3.46], [13.13, 2.58, 0.34], [4.22, 3.08, 5.81], [2.59, 9.08, 7.02], [14.06, 10.38, 11.1], [0.9, 7.9, 3.14], [7.97, 10.3, 8.97], [8.84, 9.08, 2.57], [5.29, 12.26, 0.23], [2.67, 9.29, 13.83], [1.5, 11.9, 2.24], [2.26, 1.13, 1.23], [10.64, 10.17, 6.13], [14.28, 7.01, 9.49], [6.07, 13.19, 11.15], [9.51, 2.41, 2.41], [2.29, 3.66, 12.21], [1.54, 0.47, 5.12], [4.13, 5.56, 9.02], [9.02, 6.62, 6.74], [11.6, 6.33, 2.32], [7.6, 6.26, 1.47], [10.03, 7.29, 10.7], [7.2, 9.72, 13.12], [2.57, 12.99, 12.18], [9.87, 4.51, 13.21], [11.56, 0.05, 5.17]]}}, "density": {"method": "The volume that VASP's r²SCAN+rVV10 gave after the learned potential's quench.", "known_error": "It was about 4% under the measured density in 32 chalcogenide glasses and films.", "g_per_cm3": 5.28}, "thermal_conductivity": {"method": "Calculated by the harmonic theory of Allen and Feldman, in r²SCAN+rVV10 without spin, by our plane-wave PAW DFT code. That relaxed the cell's atoms again at its volume, to 0.003 eV/Å, and found its force constants by perturbation theory, at 300 eV and Γ. They were interpolated to 4×4×4 wavevectors. The long-ranged forces of the Born charges are left out in this cell, where the filled and empty levels at that k-point, which may be a defect's, lie within 0.5 eV, and the levels there are smeared by 0.05 eV. A mode's diffusivity sums its couplings to the others by the heat flux, and we gave that sum's delta function a Gaussian's standard deviation of 0.34 meV, which is four spacings of the lower half of the modes. The modes have Bose–Einstein statistics, and the structure is frozen at every temperature. Anharmonicity, the long free paths of sound waves, any electrons' heat and a film's interfaces are left out.", "known_error": "It usually reads low, and it failed its check on changes. For about 35 chalcogenide glasses and films at room temperature, it gave a median of about 0.75 of the measured value, and 0.6 to 1.15 for eight in ten. Most bulk selenides read about 0.7, as did Ge₂Sb₂Te₅, the best-measured film, while one laboratory's films and two Te-rich glasses mostly read high. It followed the changes among bulk Ge–Ga–Se glasses, but among like tellurides it did worse than assuming none. Other temperatures are unchecked, and many such glasses soften or crystallise below 600 K.", "at_300_k_w_per_m_k": 0.158, "along_x_y_and_z_at_300_k_w_per_m_k": [0.153, 0.151, 0.169], "by_temperature_w_per_m_k": {"100 K": 0.146, "150 K": 0.153, "200 K": 0.156, "250 K": 0.157, "300 K": 0.158, "400 K": 0.158, "500 K": 0.159, "600 K": 0.159}, "notes_on_the_results": {"cautions": ["It had an imaginary mode of 9.8 cm⁻¹ at Γ, and was pushed along that and relaxed again.", "It had an imaginary mode of 4.3 cm⁻¹ at Γ, and was pushed along that and relaxed again."]}}, "notes_on_the_results": {"remarks": ["1 of the 6 melts showed Bragg peaks at first, and ended amorphous only when cooled again, faster."]}, "run_times": ["r²SCAN+rVV10 relaxation, perturbation theory and Allen–Feldman sums in our DFT code (100 atoms): 3,298 s on 16 vCPUs (AMD EPYC)."]}